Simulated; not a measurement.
{"formula": "Bi2O2S", "space_group": "C2/c", "property": "band gap", "method": {"name": "HSE06, without phonons or spin–orbit coupling, but for the values that name the coupling", "program": "dft", "known_error": "In our tests on 56 compounds of Tl, Pb or Bi, HSE06 without spin–orbit coupling missed the measured gap by 0.5 eV on average, and was usually too wide."}, "notes": ["HSE06's band edges were sought on its k-mesh, at points where the ground state's bands lie at or near their edges, and where its own levels pointed to a narrower gap. So a place that symmetry doesn't fix is usually taken from those bands, and is only rough.", "The change that spin–orbit coupling makes to the gap is from HSE06 made self-consistent with it.", "In our tests on 16 gaps under 4 eV, HSE06 with the coupling was 0.2 eV narrower than measured on average, and it can be 1 eV narrower in an ionic crystal.", "Coordinates of k are in the reciprocal axes of the conventional cell."], "caution": "The crystal's structure or ground state is in some doubt; see the notes after the results.", "values": {"band_gap_eV": 2.14, "gap_type": "indirect", "valence_top_at": "near k = (0, 0.5, 0)", "conduction_bottom_at": "zone-boundary point k = (0, 1, 0)", "least_direct_gap_eV": 2.24, "least_direct_gap_at": "near k = (0, 0.71, 0)", "band_gap_with_spin_orbit_eV": 1.83, "least_direct_gap_with_spin_orbit_eV": 1.9}, "structure": {"cell": {"a": 9.629, "b": 7.86, "c": 6.748, "beta": 127.72}, "sites": [["Bi", "8f", 0.1547, 0.1537, 0.1722], ["O", "8f", 0.1282, 0.091, 0.5052], ["S", "4e", 0, 0.6383, 0.25]], "relaxed_in": "r²SCAN", "starting_structure": "a calculated one from the Alexandria database"}, "ground_state": {"method": "r²SCAN", "program": "dft", "energy_above_hull_meV_per_atom": 124, "band_gap_eV": 1.7, "band_gap_with_spin_orbit_eV": 1.4, "magnetic_order": "none"}, "notes_on_the_results": {"notes": ["The remaining notes are on the crystal's structure and ground state.", "The crystal lies 124 meV per atom above another structure of this formula, one from the Materials Project in space group Pnnm."]}, "run_times": {"this_property": ["HSE06 single point with band energies, 2 runs (10 atoms): 20 s (45 k-points, bands at 10 k-points) and 23 s (3×3×3 k-mesh, bands at 4 k-points) on 16 vCPUs (AMD EPYC).", "HSE06+SOC single point with band energies (10 atoms, 3×3×3 k-mesh, bands at 4 k-points): 93 s on 16 vCPUs (AMD EPYC).", "Together these used 36 vCPU-minutes."]}}